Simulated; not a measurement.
{"formula": "C17H9ClO3", "space_group": "P-1", "property": "Bader charges", "method": {"name": "r²SCAN+rVV10, with Bader's analysis of the density", "program": "our DFT code", "known_error": "In our tests on over 100 crystals, our DFT code's and VASP's mean charges of an element differed by 0.01 e in the median, and by about 0.3 e at most, in perchlorates, where our DFT code's match a calculation with all the electrons."}, "notes": ["Sites are numbered by element in the order of the structure's list, and are given only where an element's atoms differ by 0.05 e or more.", "A Bader charge is not an oxidation state: in a salt it's usually smaller, and in an alloy it also counts how the atoms share the space.", "Our own script averages the atoms' charges, and gives any maximum of the density on a bond between two like atoms of a non-metal or metalloid to those atoms.", "The remaining notes are on the crystal's structure and ground state.", "In a crystal of molecules, the gap in r²SCAN+rVV10 was typically 35 to 45% narrower than by G₀W₀ in our tests."], "structure": {"cell": {"a": 8.178, "b": 8.544, "c": 10.671, "alpha": 68.53, "beta": 78.45, "gamma": 68.15}, "sites": [["C", "2i", 0.0251, 0.0719, 0.2507], ["C", "2i", 0.0737, 0.1997, 0.5385], ["C", "2i", 0.0952, 0.8088, 0.4494], ["C", "2i", 0.143, 0.944, 0.3449], ["C", "2i", 0.1416, 0.9401, 0.7358], ["C", "2i", 0.1791, 0.7219, 0.0686], ["C", "2i", 0.1923, 0.0732, 0.6328], ["C", "2i", 0.2113, 0.5604, 0.0573], ["C", "2i", 0.2366, 0.8578, 0.9613], ["C", "2i", 0.2957, 0.8253, 0.8225], ["C", "2i", 0.302, 0.5098, 0.9401], ["C", "2i", 0.3439, 0.3355, 0.9397], ["C", "2i", 0.352, 0.6349, 0.8258], ["C", "2i", 0.3757, 0.0476, 0.6462], ["C", "2i", 0.4322, 0.2872, 0.8274], ["C", "2i", 0.4401, 0.5866, 0.7134], ["C", "2i", 0.4796, 0.4129, 0.7143], ["H", "2i", 0.0635, 0.1755, 0.1691], ["H", "2i", 0.1174, 0.7529, 0.1603], ["H", "2i", 0.1721, 0.459, 0.1411], ["H", "2i", 0.188, 0.7117, 0.523], ["H", "2i", 0.2749, 0.9488, 0.3396], ["H", "2i", 0.3074, 0.2373, 0.028], ["H", "2i", 0.4631, 0.1518, 0.8293], ["H", "2i", 0.4788, 0.6833, 0.6252], ["H", "2i", 0.4531, 0.6241, 0.374], ["O", "2i", 0.2321, 0.9969, 0.971], ["O", "2i", 0.433, 0.9012, 0.7561], ["O", "2i", 0.4719, 0.1308, 0.5793], ["Cl", "2i", 0.1363, 0.3615, 0.4065]], "relaxed_in": "r²SCAN+rVV10", "starting_structure": "a measured one from the Crystallography Open Database"}, "values": {"mean_charges_e": {"C": 0.17, "H": 0.09, "O": -1.17, "Cl": -0.22}, "charges_of_unlike_sites_e": {"C1": 0.02, "C2": 0.08, "C3": 0.02, "C4": -0.02, "C5": -0.05, "C6": -0.02, "C7": 0.02, "C8": -0.05, "C9": 1.03, "C10": 0.45, "C11": -0.01, "C12": -0.03, "C13": -0.03, "C14": 1.62, "C15": -0.01, "C16": -0.04, "C17": -0.03, "H1": 0.08, "H2": 0.09, "H3": 0.08, "H4": 0.09, "H5": 0.13, "H6": 0.07, "H7": 0.09, "H8": 0.11, "H9": 0.06, "O1": -1.17, "O2": -1.1, "O3": -1.23}, "mean_basin_volumes_Å3": {"C": 10.0, "H": 6.5, "O": 16.7, "Cl": 30.6}}, "ground_state": {"method": "r²SCAN+rVV10", "program": "our DFT code", "energy_above_hull_meV_per_atom": 265, "magnetic_order": "none"}, "notes_on_the_results": {"notes": ["The basins leave out 4% of the cell, where the density is under 0.001 electrons per bohr³."]}, "run_times": {"this_property": ["Our DFT code, r²SCAN+rVV10 single point with Bader charges (60 atoms, 75 k-points): 53 s on 16 vCPUs (Intel Xeon)."]}}